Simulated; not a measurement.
{"formula": "Sc3ZrZn8", "space_group": "P3m1", "property": "magnetic ground state among collinear orders", "method": {"name": "r²SCAN", "program": "dft", "known_error": "On metals with no moment on V to Ni or in an f shell in our tests, it told rightly whether a magnet has a net moment or is an antiferromagnet in 4 of 7, gave moments to 7 of 18 that have no magnetic order, and made weak magnets' moments several times too large. Its competing phases and elements may have used any of our builds. Put on one zero, their energies agreed within 0.13 meV per atom in nine of ten, but about one magnetic run in fifty ended in another state."}, "notes": ["The moments are spins alone, and a site's is that within a sphere whose radius is about 0.4 of its atom's shortest bond.", "A label such as Sc1 counts that element's sites, in the structure's order.", "r²SCAN can give a metal moments that are too large, or that the real one lacks, and can choose the wrong order."], "caution": "Some of these results are doubtful; see the notes after them.", "structure": {"cell": {"a": 5.224, "c": 8.41}, "sites": [["Sc", "1a", 0, 0, 0], ["Sc", "1a", 0, 0, 0.3782], ["Sc", "1b", "1/3", "2/3", 0.5087], ["Zr", "1b", "1/3", "2/3", 0.8756], ["Zn", "1c", "2/3", "1/3", 0.4385], ["Zn", "1c", "2/3", "1/3", 0.9385], ["Zn", "3d", 0.4956, 0.5044, 0.1893], ["Zn", "3d", 0.8371, 0.1629, 0.6902]], "relaxed_in": "r²SCAN", "starting_structure": "a calculated one from the Alexandria database"}, "values": {"magnetic_order": "ferromagnetic", "kind_of_order_is_decided_in_this_method": true, "net_moment_μB_per_formula_unit": 2.28, "magnetisation_T": 0.13, "site_moments_μB": {"Sc1": 0.4, "Sc2": 0.04, "Sc3": 0.23, "Zr": 0.74}, "spin_polarisation_at_fermi_level_percent": -5, "list_of_orders": [{"order": "parallel spins", "energy_meV_per_magnetic_atom": 0}, {"order": "spins opposed in none of the Sc1–Zr pairs at 3.19 Å, none of the Sc3–Sc3 pairs at 5.22 Å, all of the Sc1–Sc3 pairs at 5.23 Å and none of the Sc1–Zr pairs at 6.12 Å", "energy_meV_per_magnetic_atom": 11.9}, {"order": "spins opposed in 1/3 of the Sc1–Zr pairs at 3.19 Å, 2/3 of the Sc3–Sc3 pairs at 5.22 Å, 1/3 of the Sc1–Sc3 pairs at 5.23 Å and 2/3 of the Sc1–Zr pairs at 6.12 Å", "energy_meV_per_magnetic_atom": 18.0}]}, "ground_state": {"method": "r²SCAN", "program": "dft", "energy_above_hull_meV_per_atom": 26}, "notes_on_the_results": {"notes": ["By their coarse meshes of k-points, the list's energies can be several meV off.", "The polarisation is averaged over about 0.1 eV, and is negative since it favours the minority spin.", "This is the lowest state found from 17 collinear starts. The list's distances and energies, per magnetic atom, are from rougher runs with fewer k-points, on the structure relaxed from parallel spins. With the full k-points, and relaxed only where that promised a gain, the best other state lies 10.6 meV per magnetic atom higher. The list leaves out further states, from +18.3 up. The atoms that count as magnetic here are 1/3 of the Sc and all of the Zr."]}}